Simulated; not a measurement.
{"formula": "In5Te", "space_group": "Cmmm", "property": "orbital make-up of the electronic states", "method": {"name": "r²SCAN, with Löwdin's projections of the states", "program": "our DFT code", "known_error": "In our tests on 61 crystals, our DFT code and VASP agreed within 0.05 eV on a centre and 1 point on a share nine times in ten, but another choice of orbitals often changes a share by 10 to 60% of itself, and typically moves a centre by 0.1 eV, or by 0.3 for an early metal's d and 0.7 for a metal's p."}, "notes": ["Our DFT code projects the states on free atoms' orbitals, made orthogonal by Löwdin's method, and our own script averages over energy, so counts and shares are approximate.", "A shell's centre is the mean energy of the middle 80% of its filled states, over all its element's atoms, and its marks are the means around their 10% and 90% points. Its count includes its share of the bonds, so a formally empty shell has one too.", "Energies are from the Fermi level, and states are counted down to −17 eV. A shell may have gaps between its marks, so its centre is a mean and needn't be a level. Weight in a distant band can pull a mark far out, and the centre too.", "Densities of states are of both spins, and are converged to about 5%, except beside narrow peaks and in dips. Those at the Fermi level are averaged over about 0.1 eV, so beside a steep edge they take in its tail.", "The rest of the states lies in shells that aren't named, such as most elements' outer s, or in no orbital, as between the atoms.", "These states are calculated without spin–orbit coupling, which would split In 5p and Te 5p."], "values": {"filled_shells": {"In 5s": {"electrons_per_atom": 1.4, "centre_eV": -4.47, "lower_mark_eV": -7.7, "upper_mark_eV": -1.2}, "In 5p": {"electrons_per_atom": 1.6, "centre_eV": -3.63, "lower_mark_eV": null, "upper_mark_eV": -0.5}, "Te 5s": {"electrons_per_atom": 1.8, "centre_eV": -11.23, "lower_mark_eV": -12.0, "upper_mark_eV": -5.3}, "Te 5p": {"electrons_per_atom": 4.1, "centre_eV": -2.96, "lower_mark_eV": -6.1, "upper_mark_eV": -0.9}}, "states_at_the_fermi_level_per_eV_per_atom": 0.36, "mean_states_per_eV_per_atom_in_ranges_from_the_fermi_level": {"−1.5 to 0 eV": 0.44, "−0.3 to 0 eV": 0.4, "0 to 0.3 eV": 0.36, "0 to 1.5 eV": 0.51}, "shares_at_the_fermi_level_percent": {"In 5p": 65, "In 5s": 19, "Te 5p": 11, "Te 5s": 2, "the rest": 3}, "states_at_the_fermi_level_per_eV_per_atom_of_its_element": {"In 5s": 0.085, "In 5p": 0.28, "Te 5s": 0.05, "Te 5p": 0.24}}, "structure": {"cell": {"a": 4.917, "b": 12.188, "c": 5.677}, "sites": [["In", "2a", 0, 0, 0], ["In", "4i", 0, 0.3265, 0], ["In", "4j", 0, 0.165, 0.5], ["Te", "2c", 0.5, 0, 0.5]], "relaxed_in": "r²SCAN", "starting_structure": "a calculated one from the Alexandria database"}, "ground_state": {"method": "r²SCAN", "program": "our DFT code", "energy_above_hull_meV_per_atom": 136, "magnetic_order": "none"}, "notes_on_the_results": {"notes": ["Part of In 5p lies far down, among the s bands, which pull its lower mark down to −8.7 eV, so that isn't given as a value.", "Within 1.5 eV of the Fermi level the density of states, per eV and atom and averaged over about 0.1 eV, is highest (0.65) at +1.40 eV. Within 1.5 eV of the Fermi level it is lowest (0.35) at +0.10 eV."]}, "run_times": {"this_property": ["Our DFT code, r²SCAN single point with density of states (6 atoms, 384 k-points, 2,700-point k-mesh for the density of states): 23 s on 16 vCPUs (AMD EPYC)."]}}